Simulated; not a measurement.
{"formula": "ZrS2", "space_group": "P6_3mc", "property": "point defect", "of": {"defect": "Al on Zr's site"}, "method": {"name": "HSE06 supercell at one k-point, with the atoms held where r²SCAN+rVV10 left them after a search in PBEsol, and corrected for its size", "program": "VASP 6.6.1, with our DFT code for the band gap and the permittivities, and pydefect 0.10.1 for the correction"}, "notes": ["Charges from +1 to −1 were calculated, in a supercell of 54 atoms whose images lie 11.0 Å apart. There, at one mean-value k-point, away from Γ, VASP relaxed nine defect structures with PBEsol, and then, with r²SCAN+rVV10, the best at each charge that the defect held. A relaxation stops, often at its first step in the second functional, once it is predicted to gain under 4 meV more in the first or 8 meV in the second, and that gain is counted. One that runs out of steps may have up to 50 meV left. The size correction (after Kumagai and Oba) uses a static permittivity of 5 to 43 by axis.", "This Al has no valence electron left to give once the defect's charge is −1, so at +1 the further holes are on the host's atoms. Only the nearest neighbours are listed, so longer bonds may be left out.", "The remaining notes are on the crystal's structure and ground state.", "The gap in r²SCAN+rVV10 is typically 20 to 30% too narrow, by our tests."], "values": {"host_band_gap_eV": 1.78, "stable_charges": [1, -1], "transition_levels": [{"charges": "+1/-1", "above_valence_band_eV": 0.42, "below_conduction_band_eV": 1.37}]}, "structure": {"cell": {"a": 3.677, "c": 11.854}, "sites": [["Zr", "2b", "1/3", "2/3", 0], ["S", "2a", 0, 0, 0.1216], ["S", "2b", "1/3", "2/3", 0.3785]], "relaxed_in": "r²SCAN+rVV10", "starting_structure": "a calculated one from the Open Quantum Materials Database"}, "ground_state": {"method": "r²SCAN+rVV10", "program": "our DFT code", "energy_above_hull_meV_per_atom": 0, "magnetic_order": "none"}, "notes_on_the_results": {"notes": ["VASP then ran HSE06 on four of the defect's structures and on the perfect cell, with the atoms held. Those are the states that were stable in r²SCAN or might become so, and the hybrid hasn't tested any other charge. The valence-band top is the perfect cell's highest level, moved by r²SCAN's step from its k-point to the true top, and the gap of 1.8 eV is HSE06's by our DFT code.", "As the Fermi level rises through the gap, the defect's charge goes from +1 to −1. (+1/−1) lies 0.42 eV above the valence-band top and 1.37 eV below the conduction-band bottom. It takes more than one electron at once (negative U), and there the charge 0 lies 0.26 eV higher.", "Counting from the valence-band top, the study from r²SCAN+rVV10's energies, in the same gap, has (+1/−1) at 0.29 eV.", "At a charge of −1, it has 6 S at 2.46 Å, where Zr had 6 S at 2.57 Å. At a charge of +1, it has 6 S at 2.30 to 2.52 Å, where Zr had 6 S at 2.57 Å, and lies 0.5 Å off the site, and 2 S atoms have moved 0.7 Å towards the defect's site, and two S have formed a bond of 2.20 Å."], "on_the_method": {"known_error": "Only two deep acceptors' levels were checked, which were 0.06 and 0.13 eV deeper than measured."}}, "run_times": {"this_property": ["Our DFT code, r²SCAN single point, 2 runs (6 atoms): 6 s (72 k-points) and 8 s (400 k-points) on 4 vCPUs (AMD EPYC).", "Our DFT code, r²SCAN single point with band energies, 4 runs (6 atoms): from 6 s (72 k-points, bands at 24 k-points) to 9 s (72 k-points, bands at 64 k-points) on 4 vCPUs (AMD EPYC), summing to 30 s.", "Our DFT code, HSE06 single point with band energies (6 atoms, 192 k-points, bands at 1 k-point): 22 s on 16 vCPUs (AMD EPYC).", "Our DFT code, r²SCAN DFPT Γ-point phonons, permittivity and Born charges with their ground state (6 atoms, 192 k-points, 576-point k-mesh for the density and further k-points of its own for the field's response): 22 s on 16 vCPUs (AMD EPYC).", "pydefect, finite-size charge corrections, 14 runs: 2 to 4 s each on 4 vCPUs (AMD EPYC), summing to 42 s.", "Its runs, timed or not, include those on the perfect crystal, and the semilocal search for the defect's structures."]}}